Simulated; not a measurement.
{"formula": "Cs2HgIBr3", "space_group": "P2_1/m", "property": "orbital make-up of the electronic states", "method": {"name": "r²SCAN+rVV10, with Löwdin's projections of the states", "program": "our DFT code", "known_error": "In our tests on 61 crystals, our DFT code and VASP agreed within 0.05 eV on a centre and 1 point on a share nine times in ten, but another choice of orbitals often changes a share by 10 to 60% of itself, and typically moves a centre by 0.1 eV, or by 0.3 for an early metal's d and 0.7 for a metal's p."}, "notes": ["Our DFT code projects the states on free atoms' orbitals, made orthogonal by Löwdin's method, and our own script averages over energy, so counts and shares are approximate.", "A shell's centre is the mean energy of the middle 80% of its filled states, over all its element's atoms, and its marks are the means around their 10% and 90% points. Its count includes its share of the bonds, so a formally empty shell has one too.", "Energies are from the valence-band top, and states are counted down to −17 eV. A shell may have gaps between its marks, so its centre is a mean and needn't be a level. Weight in a distant band can pull a mark far out, and the centre too.", "The shares of the highest filled and the lowest empty state are means over any states that are degenerate with them. Those within 0.3 eV can differ, since a flatter band nearby can outweigh that state.", "The empty d shell of Cs isn't projected on, so the other atoms' shares take in part of that weight.", "These states are calculated without spin–orbit coupling, which would split Br 4p, Cs 5p, Hg 5d and I 5p.", "The remaining notes are on the crystal's structure and ground state.", "The gap of a halide in r²SCAN+rVV10 is typically 25 to 35% too narrow, by our tests.", "With spin–orbit coupling a gap in r²SCAN+rVV10 is usually too narrow, so it needn't be nearer the real one than the gap without."], "caution": "Some of these results are doubtful; see the notes after them.", "values": {"filled_shells": {"Cs 5p": {"electrons_per_atom": 6.0, "centre_eV": -6.91, "lower_mark_eV": -7.0, "upper_mark_eV": -6.7}, "Hg 5d": {"electrons_per_atom": 10.0, "centre_eV": -5.7, "lower_mark_eV": -5.8, "upper_mark_eV": -4.6}, "I 5p": {"electrons_per_atom": 5.5, "centre_eV": -0.88, "lower_mark_eV": -2.8, "upper_mark_eV": -0.2}, "Br 4p": {"electrons_per_atom": 5.7, "centre_eV": -1.17, "lower_mark_eV": -2.9, "upper_mark_eV": -0.4}}, "shares_within_0.3_eV_of_the_valence_band_top_percent": {"Br 4p": 49, "I 5p": 45, "Hg 5d": 4, "the rest": 2}, "shares_within_0.3_eV_of_the_conduction_band_bottom_percent": {"Br 4p": 23, "I 5p": 13, "the rest": 64}, "shares_of_the_highest_filled_state_percent": {"Br 4p": 70, "I 5p": 24, "Hg 5d": 4, "the rest": 1}, "shares_of_the_lowest_empty_state_percent": {"Br 4p": 20, "I 5p": 12, "the rest": 68}}, "structure": {"cell": {"a": 7.416, "b": 7.807, "c": 10.642, "beta": 111.93}, "sites": [["Cs", "2e", 0.1943, 0.25, 0.0352], ["Cs", "2e", 0.253, 0.25, 0.5822], ["Hg", "2e", 0.7917, 0.25, 0.205], ["I", "2e", 0.6026, 0.25, 0.3825], ["Br", "2e", 0.624, 0.25, 0.9382], ["Br", "4f", -0.0445, 0.0097, 0.7309]], "relaxed_in": "r²SCAN+rVV10", "starting_structure": "a calculated one, made by putting other elements into a structure from the Materials Project or the Crystallography Open Database and relaxing it with the learned potential PET-OMat"}, "ground_state": {"method": "r²SCAN+rVV10", "program": "our DFT code", "energy_above_hull_meV_per_atom": 6, "magnetic_order": "none"}, "notes_on_the_results": {"notes": ["The highest energy at which Cs 5p holds most of the states is −6.75 eV, and the next band begins 0.85 eV above that.", "The rest of the states lies in shells that aren't named, such as most elements' outer s, or in no orbital, as between the atoms. At the conduction-band bottom it is so large that the named shells are a poor description. Most metals' empty p shells aren't projected on, so their neighbours' counts and shares take in part of that weight."]}, "run_times": {"this_property": ["Our DFT code, r²SCAN+rVV10 single point with density of states (14 atoms, 48 k-points, 336-point k-mesh for the density of states): 66 s on 16 vCPUs (Intel Xeon)."]}}